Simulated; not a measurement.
{"formula": "CsLiFe2Cl6", "space_group": "P1", "property": "effective masses", "method": {"name": "r²SCAN+U+rVV10 without spin–orbit coupling or phonons, as the bare bands' conductivity masses, averaged over each edge's carriers at 300 K", "program": "The DFT code and BoltzTraP2 26.3.1"}, "notes": ["A carrier's mass is the harmonic mean over directions.", "The distance to the next band is the least at one k-point, among the states within 0.1 eV of the edge.", "The moments are held in their order, which a real crystal may have lost at 300 K. Another order, even of nearly the same energy, can halve or double a heavy mass.", "Values are capped at 50 mₑ. A heavier mass is only rough, and the interpolation's noise can make it far too light.", "These masses can depend strongly on the U, and with the same U two codes differed by a quarter in one of our tests. Real carriers in such a crystal may hop as small polarons, which are left out.", "The remaining notes are on the crystal's structure and ground state.", "In our tests on five chlorides and bromides, the gap in r²SCAN with a U was up to 1.5 eV too narrow.", "r²SCAN+U+rVV10 can choose the wrong magnetic order, or give one to a crystal that really has none."], "caution": "Some of these results are doubtful; see the notes after them.", "structure": {"cell": {"a": 6.406, "b": 6.976, "c": 7.527, "alpha": 58.57, "beta": 78.64, "gamma": 87.32}, "sites": [["Cs", "1a", 0, 0, 0], ["Li", "1a", 0.3971, 0.5361, 0.6459], ["Fe", "1a", 0.2532, 0.3978, 0.2737], ["Fe", "1a", 0.689, 0.1261, 0.4918], ["Cl", "1a", 0.0528, 0.0475, 0.4868], ["Cl", "1a", 0.1128, 0.5416, 0.4809], ["Cl", "1a", 0.1831, 0.5251, 0.9444], ["Cl", "1a", 0.543, 0.1678, 0.7737], ["Cl", "1a", 0.5801, 0.8827, 0.406], ["Cl", "1a", 0.6254, 0.4767, 0.2009]], "relaxed_in": "r²SCAN+U+rVV10 (U = 2.5 eV on Fe)", "starting_structure": "a calculated one from the Alexandria database"}, "values": {"electron_mass_mₑ": 50, "electron_masses_by_direction_mₑ": {"along a": 18, "at 10° from [01−1]": "over 50", "at 9° from [011]": "over 50"}, "electron_density_of_states_mass_mₑ": 16, "effective_density_of_conduction_states_at_300_K_per_cm3": 1.6e+21, "distance_to_the_next_conduction_band_of_its_spin_eV": 0.02, "hole_mass_mₑ": 13, "hole_masses_by_direction_mₑ": {"at 9° from a": 5.9, "at 18° from [01−1]": 18, "at 9° from [011]": "over 50"}, "hole_density_of_states_mass_mₑ": 7.8, "effective_density_of_valence_states_at_300_K_per_cm3": 5.4e+20, "distance_to_the_next_valence_band_of_its_spin_eV": 0.03}, "ground_state": {"method": "r²SCAN+U+rVV10", "program": "dft", "energy_above_hull_meV_per_atom": 92, "magnetic_order": "antiferromagnetic"}, "notes_on_the_results": {"notes": ["Electrons: 17.6 mₑ along a, 310 at 10° from [01−1] and 2300 at 9° from [011], with a harmonic mean of 49.6. Their density-of-states mass, with all bands and valleys, is 16.0 mₑ. At the edge's own wavevector, the next band of its spin lies 0.06 eV higher. Among the states within 0.1 eV of the edge, that vertical distance falls to about 0.02 eV.", "Holes: 5.93 mₑ at 9° from a, 17.5 at 18° from [01−1] and 1100 at 9° from [011], with a harmonic mean of 13.2. Their density-of-states mass, with all bands and valleys, is 7.77 mₑ. At the edge's own wavevector, the next band of its spin lies 0.13 eV lower. Among the states within 0.1 eV of the edge, that vertical distance falls to about 0.03 eV.", "The magnetic cell is twice as large as the crystal's primitive cell. That folds the bands, so the next band can be the same one, brought from another wavevector.", "The remaining notes are on the crystal's structure and ground state.", "The crystal's relaxation moved far from the starting structure."], "on_the_method": {"known_error": "We have no test on magnets or on bands as narrow as its electrons' and holes', whose masses depend strongly on the functional and the U, and whose real carriers often hop as small polarons."}}, "run_times": {"this_property": ["r²SCAN+U+rVV10 single point with band energies, 4 runs (20 atoms, 80 k-points, spin-polarised): from 85 s (bands at 55 k-points) to 4.4 min (bands at 320 k-points) on 16 vCPUs (Intel Xeon), summing to 12 min.", "BoltzTraP2, band interpolation and Boltzmann transport (20 atoms, 12 bands, 149 irreducible k-points): 5 s on 4 vCPUs (AMD EPYC).", "Together these used 3.2 vCPU-hours."]}}